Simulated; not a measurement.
{"material": "Hf0.5Zr0.5O2 with Ce on 6.25% of the cation sites, as a (111) film at +3% biaxial strain", "wanted": "its permittivity, stiffness and piezoelectric constants", "series": ["Hf0.5Zr0.5O2 with 2 X on cation sites, in a cell of 32 formula units, as a (111) film at +3% strain: the element X changes", "Hf0.5Zr0.5O2 with 2 Ce on cation sites, in a cell of 32 formula units, as a (111) film: the strain changes", "Fluorite oxides with 2 Ce on cation sites, in a cell of 32 formula units, as a (111) film at +3% strain: the host changes"], "method": "Plane-wave PAW DFT in our DFT code, at 0 K, in a neutral periodic cell of 32 formula units, Hf15Zr15Ce2O64, with a smooth cutoff centred at 570 eV (510 in HSE06). Structures were searched with the learned potential PET-MAD, and relaxed on the forces of r²SCAN+rVV10. The cations are in one fixed quasi-random arrangement. The search for the tetragonal phase leans against forms in which Hf and Zr lose their eighth bond, so such a form can lie lower. The film is a bulk cell with no surfaces, whose plane is held at this strain from the same composition's stress-free polar phase (positive is tensile). It can stretch and shear out of that plane. The other phases are clamped to that plane, each in the lowest of the orientations that fit it best. One that wasn't found may last in an orientation that fits less well. Values in r²SCAN, PBEsol and LDA are each relaxed again in that functional, on its own lattice. Gaps are between the last filled and the first empty level on four k-points that include Γ, after a search for lower electronic states, and HSE06's are on the r²SCAN+rVV10 structures. Optical permittivities and Born charges are by perturbation theory, on k-points that our DFT code refines. The ions' harmonic response, the stiffness and the Berry phases are by finite differences on the k-point (¼, ¼, ¼).", "definitions": "Permittivities are relative and at fixed strain, stiffnesses are at fixed field, and piezoelectric constants are the proper ones. All are those of one domain, with no part from moving walls, hopping defects or a change of phase. Axes 1, 2 and 3 are x, y and z, which lie along or near each cell's a, b and c. In the polar phase a is the long axis, and c points along the polarisation as counted from the fluorite structure. The tetragonal phase has a cell like the fluorite's, and its fourfold axis is that of its largest shift, which is usually a. d33f is along the normal of the film, with the plane across it clamped. A mean is a third of the trace. Stiffnesses are the slopes of the stress in the strained state, and C13 is that of σ3. The effective polar frequency is that at which one vibration with all the Born charges' strength would give the ions' part of the permittivity. The shifts are means along axis 3, for a field or a strain along it, and linearity is tested only there. Coordinations are Hoppe's effective ones.", "known_errors": ["Mean errors of r²SCAN+rVV10 against measurements at room temperature, with marks that were set beforehand: monoclinic and polar fluorites' static permittivity, 17% on 4 values (mark 25%); bulk yttria-stabilised zirconia's static permittivity, 21% on 4 values (mark 20%) and 44% on 1 change with doping, which misses; doped tetragonal and cubic films' static permittivity, 41% on 6 values (mark 25%), which misses; yttria-stabilised zirconia's optical permittivity, 9% on 1 value (mark 10%).", "For HfO2 and its alloys alone, the sizes were off by these amounts: static permittivity −31 to +145% (8 values).", "For ZrO2 and its alloys alone, the sizes were off by these amounts: static permittivity −11 to +27% (6 values); optical permittivity +9% (1 value).", "Laboratories differ by up to about half on these permittivities. Stiffnesses, piezoelectric constants, strained films and uncompensated vacancies weren't checked against measurements.", "Against denser k-meshes, in one or two doped cells, the semilocal permittivities, stiffnesses and e33 moved by 0.2% at most, and the shears' e by under 2%, but the one k-point splits tetragonal HfO2's two equal principal values by up to 6%.", "In 16 polar cells VASP, along our DFT code's patterns of shifts, differed on average by 2.9% in the ions' part of ε33, 3.7% in e33 and 0.6% in C33.", "In 3 doped hafnias, the standard deviation between two or three quasi-random arrangements was 0 to 2% in the monoclinic phase's mean static permittivity, 1 to 5% in the polar one's, 18 to 39% in the tetragonal one's and 7 to 43% in e33.", "In 5 doped zirconias, the standard deviation between two or three quasi-random arrangements was 0 to 1% in the monoclinic phase's mean static permittivity, 1 to 10% in the polar one's, 2 to 7% in the tetragonal one's and 3 to 32% in e33."], "doubts": ["Some of these results are doubtful; see the notes after them."], "phases": {"polar orthorhombic (Pca2₁)": {"mean_static_permittivity": {"r²SCAN+rVV10": 29.4, "r²SCAN": 31.5, "PBEsol": 31.3, "LDA": 28.8}, "static_permittivity_normal_to_the_film": {"r²SCAN+rVV10": 27.8, "r²SCAN": 30.0, "PBEsol": 29.6, "LDA": 27.4}, "static_permittivity_11_22_33": {"r²SCAN+rVV10": [22.6, 31.5, 34.1], "r²SCAN": [22.7, 33.9, 38.0], "PBEsol": [24.2, 34.1, 35.8], "LDA": [23.2, 31.1, 32.2]}, "mean_optical_permittivity": {"r²SCAN+rVV10": 5.01, "r²SCAN": 4.97, "PBEsol": 5.47, "LDA": 5.48}, "e33_C_per_m2": {"r²SCAN+rVV10": -1.94, "r²SCAN": -2.47, "PBEsol": -1.87, "LDA": -1.69}, "e31_C_per_m2": {"r²SCAN+rVV10": -3.55, "r²SCAN": -4.97, "PBEsol": -3.41, "LDA": -2.33}, "e32_C_per_m2": {"r²SCAN+rVV10": -2.44, "r²SCAN": -3.08, "PBEsol": -2.38, "LDA": -1.97}, "e15_C_per_m2": {"r²SCAN+rVV10": -0.51, "r²SCAN": -0.69, "PBEsol": -0.5, "LDA": -0.3}, "e24_C_per_m2": {"r²SCAN+rVV10": 0.73, "r²SCAN": 0.69, "PBEsol": 0.8, "LDA": 0.86}, "d33f_pm_per_V": {"r²SCAN+rVV10": -0.57, "r²SCAN": -0.72, "PBEsol": 0.04, "LDA": 0.47}, "C11_C22_C33_GPa": {"r²SCAN+rVV10": [231, 354, 355], "r²SCAN": [141, 331, 337], "PBEsol": [227, 341, 343], "LDA": [299, 370, 366]}, "C23_C13_C12_GPa": {"r²SCAN+rVV10": [101, 52, 72], "r²SCAN": [83, 11, 27], "PBEsol": [100, 56, 73], "LDA": [115, 87, 108]}, "C44_C55_C66_GPa": {"r²SCAN+rVV10": [76, 44, 90], "r²SCAN": [73, 16, 78], "PBEsol": [70, 38, 84], "LDA": [76, 55, 97]}, "gap_eV": {"r²SCAN+rVV10": 2.28, "r²SCAN": 2.26, "PBEsol": 2.01, "LDA": 2.06, "HSE06": 3.88}, "lattice_constants_A": {"r²SCAN+rVV10": [5.34, 5.137, 5.141], "r²SCAN": [5.359, 5.15, 5.154], "PBEsol": [5.328, 5.131, 5.132], "LDA": [5.277, 5.093, 5.092]}, "what_explains_them_in_r²SCAN+rVV10": {"angles_deg": [92.1, 92.1, 91.9], "volume_per_cation_site_A3": 35.19, "density_g_per_cm3": 7.89, "by_element": {"Ce": {"coordination": 6.6, "bond_A": 2.277, "bader_charge_e": 2.42, "mean_born_charge_e": 5.44, "shift_against_O_pm_per_MV_per_cm": 1.51, "shift_against_O_pm_per_percent_of_strain": -1.83}, "Hf": {"coordination": 6.5, "bond_A": 2.145, "bader_charge_e": 2.74, "mean_born_charge_e": 5.28, "shift_against_O_pm_per_MV_per_cm": 1.19, "shift_against_O_pm_per_percent_of_strain": -1.33}, "Zr": {"coordination": 6.4, "bond_A": 2.153, "bader_charge_e": 2.69, "mean_born_charge_e": 5.35, "shift_against_O_pm_per_MV_per_cm": 1.29, "shift_against_O_pm_per_percent_of_strain": -1.3}, "O": {"coordination": 3.3, "bond_A": 2.156, "bader_charge_e": -1.35, "mean_born_charge_e": -2.66}}, "mean_stress_in_the_plane_GPa": 8.8, "anions'_mean_polar_shift_A": 0.24, "effective_polar_frequency_per_cm": 262, "ions'_part_of_the_permittivity_33": {"linear": 29.1, "between fields of ±1 MV/cm": 29.2}, "with_the_ions_clamped": {"e33_C_per_m2": 0.6, "C33_GPa": 408}, "ions'_part_of_e33_C_per_m2": {"linear": -2.54, "between strains of ±0.5%": -2.55}}}, "tetragonal (P4₂/nmc)": {"orientation": "It has its fourfold axis at about 55° to the film's normal.", "mean_static_permittivity": {"r²SCAN+rVV10": 26.7, "r²SCAN": 27.5, "PBEsol": 28.3, "LDA": 27.2}, "static_permittivity_normal_to_the_film": {"r²SCAN+rVV10": 24.4, "r²SCAN": 25.3, "PBEsol": 25.9, "LDA": 24.2}, "static_permittivity's_principal_values": {"r²SCAN+rVV10": [20.1, 28.6, 31.3], "r²SCAN": [20.5, 29.6, 32.3], "PBEsol": [21.5, 30.4, 32.9], "LDA": [20.9, 28.5, 32.3]}, "mean_optical_permittivity": {"r²SCAN+rVV10": 5.01, "r²SCAN": 4.99, "PBEsol": 5.47, "LDA": 5.48}, "gap_eV": {"r²SCAN+rVV10": 2.42, "r²SCAN": 2.38, "PBEsol": 2.14, "LDA": 2.19, "HSE06": 3.95}, "lattice_constants_A": {"r²SCAN+rVV10": [5.157, 5.264, 5.124], "r²SCAN": [5.168, 5.281, 5.137], "PBEsol": [5.149, 5.253, 5.116], "LDA": [5.112, 5.203, 5.076]}, "share_of_Hf_and_Zr_with_eight_bonds_of_those_that_vacancies_allow": {"r²SCAN+rVV10": 0.07, "r²SCAN": 0.07, "PBEsol": 0.07, "LDA": 0.07}, "what_explains_them_in_r²SCAN+rVV10": {"angles_deg": [90.8, 94.5, 92.5], "volume_per_cation_site_A3": 34.63, "density_g_per_cm3": 8.016, "by_element": {"Ce": {"coordination": 7.1, "bond_A": 2.294, "bader_charge_e": 2.42, "mean_born_charge_e": 5.42, "shift_against_O_pm_per_MV_per_cm": 1.14}, "Hf": {"coordination": 6.4, "bond_A": 2.134, "bader_charge_e": 2.73, "mean_born_charge_e": 5.25, "shift_against_O_pm_per_MV_per_cm": 0.92}, "Zr": {"coordination": 6.3, "bond_A": 2.144, "bader_charge_e": 2.69, "mean_born_charge_e": 5.33, "shift_against_O_pm_per_MV_per_cm": 1.16}, "O": {"coordination": 3.2, "bond_A": 2.147, "bader_charge_e": -1.35, "mean_born_charge_e": -2.65}}, "mean_stress_in_the_plane_GPa": 4.8, "anions'_mean_tetragonal_shift_along_a_b_c_A": [0.0, 0.33, 0.02], "effective_polar_frequency_per_cm": 277, "ions'_part_of_the_permittivity_33": {"linear": 25.1, "between fields of ±1 MV/cm": 25.2}}}, "monoclinic (P2₁/c)": {"orientation": "It has its long axis (when stress-free) at about 55° to the film's normal, its twofold axis at about 55° to the film's normal and the normal within its obtuse angle.", "mean_static_permittivity": {"r²SCAN+rVV10": 21.1, "r²SCAN": 21.5, "PBEsol": 22.0, "LDA": 20.9}, "static_permittivity_normal_to_the_film": {"r²SCAN+rVV10": 21.3, "r²SCAN": 21.7, "PBEsol": 22.2, "LDA": 21.0}, "static_permittivity's_principal_values": {"r²SCAN+rVV10": [17.6, 21.9, 23.6], "r²SCAN": [17.7, 22.4, 24.4], "PBEsol": [18.1, 23.0, 24.9], "LDA": [17.4, 21.8, 23.4]}, "mean_optical_permittivity": {"r²SCAN+rVV10": 4.99, "r²SCAN": 4.96, "PBEsol": 5.43, "LDA": 5.44}, "gap_eV": {"r²SCAN+rVV10": 2.55, "r²SCAN": 2.52, "PBEsol": 2.27, "LDA": 2.3, "HSE06": 4.18}, "lattice_constants_A": {"r²SCAN+rVV10": [5.164, 5.364, 5.008], "r²SCAN": [5.186, 5.373, 5.022], "PBEsol": [5.156, 5.361, 4.998], "LDA": [5.106, 5.325, 4.958]}, "what_explains_them_in_r²SCAN+rVV10": {"angles_deg": [90.9, 95.8, 91.3], "volume_per_cation_site_A3": 34.49, "density_g_per_cm3": 8.049, "by_element": {"Ce": {"coordination": 6.6, "bond_A": 2.256, "bader_charge_e": 2.41, "mean_born_charge_e": 5.56, "shift_against_O_pm_per_MV_per_cm": 0.67}, "Hf": {"coordination": 6.7, "bond_A": 2.134, "bader_charge_e": 2.72, "mean_born_charge_e": 5.23, "shift_against_O_pm_per_MV_per_cm": 0.61}, "Zr": {"coordination": 6.7, "bond_A": 2.147, "bader_charge_e": 2.68, "mean_born_charge_e": 5.29, "shift_against_O_pm_per_MV_per_cm": 0.66}, "O": {"coordination": 3.4, "bond_A": 2.143, "bader_charge_e": -1.34, "mean_born_charge_e": -2.64}}, "mean_stress_in_the_plane_GPa": 1.0, "effective_polar_frequency_per_cm": 326, "ions'_part_of_the_permittivity_33": {"linear": 17.5, "between fields of ±1 MV/cm": 17.5}}}}, "changes": {"from": "Hf0.5Zr0.5O2 with Ce on 6.25% of the cation sites, as a (111) film at 0% biaxial strain", "the polar phase's static permittivity normal to the film": {"r²SCAN+rVV10": 3.5, "r²SCAN": 4.9, "PBEsol": 3.9, "LDA": 3.2, "methods_agree_on_the_sign": "yes"}, "the polar phase's e33, in C/m²": {"r²SCAN+rVV10": -0.38, "r²SCAN": -1.08, "PBEsol": -0.41, "LDA": -0.04, "methods_agree_on_the_sign": "yes"}, "the polar phase's d33 with its plane clamped, in pm/V": {"r²SCAN+rVV10": 2.07, "r²SCAN": 2.19, "PBEsol": 2.53, "LDA": 2.59, "methods_agree_on_the_sign": "yes"}, "the tetragonal phase's static permittivity normal to the film, with its fourfold axis at about 55° to the film's normal": {"r²SCAN+rVV10": -41.6, "r²SCAN": -63.2, "PBEsol": -40.0, "LDA": -22.3, "methods_agree_on_the_sign": "yes"}}, "r²SCAN+rVV10_structure_of_the_polar_phase": {"cell_A": [[10.676, -0.168, -0.207], [-0.181, 10.27, -0.207], [-0.181, -0.168, 10.28]], "fractional_positions": {"Ce": "0.9893 0.9968 0.9957; 0.7596 0.5013 0.7466", "Hf": "0.9842 0.9879 0.5016; 0.0177 0.7554 0.2458; 0.9845 0.4887 0.4967; 0.0149 0.2609 0.7463; 0.7349 0.7592 0.4991; 0.7342 0.2528 0.4984; 0.5139 0.7576 0.7499; 0.5138 0.7548 0.2458; 0.4837 0.4900 0.0008; 0.4834 0.4878 0.5009; 0.5118 0.2522 0.7464; 0.2680 0.9967 0.2522; 0.2382 0.7553 0.0019; 0.2365 0.7574 0.5006; 0.2363 0.2623 0.0032", "Zr": "0.0180 0.7526 0.7411; 0.9870 0.4883 0.0030; 0.0112 0.2581 0.2519; 0.7612 0.9969 0.7476; 0.7664 0.9948 0.2551; 0.7359 0.7603 0.0077; 0.7660 0.4969 0.2505; 0.7342 0.2603 0.0016; 0.4843 0.9906 0.0021; 0.4834 0.9865 0.5015; 0.5121 0.2560 0.2469; 0.2649 0.9942 0.7534; 0.2680 0.4953 0.7503; 0.2678 0.4974 0.2530; 0.2348 0.2546 0.5026", "O": "0.8528 0.8641 0.8744; 0.8883 0.8595 0.6258; 0.8573 0.8617 0.3790; 0.8849 0.8559 0.1331; 0.9376 0.6006 0.8313; 0.8298 0.6000 0.5636; 0.9371 0.5943 0.3236; 0.8197 0.5943 0.0733; 0.8660 0.3548 0.8779; 0.8892 0.3560 0.6201; 0.8565 0.3610 0.3751; 0.8882 0.3639 0.1286; 0.9258 0.1001 0.8129; 0.8162 0.0903 0.5671; 0.9342 0.0956 0.3306; 0.8176 0.1032 0.0852; 0.6062 0.8975 0.8751; 0.6351 0.8858 0.6242; 0.6078 0.8873 0.3772; 0.6366 0.8940 0.1272; 0.6758 0.6689 0.8325; 0.5807 0.6458 0.5859; 0.6823 0.6585 0.3242; 0.5719 0.6559 0.0790; 0.6029 0.3862 0.8775; 0.6305 0.3812 0.6180; 0.6083 0.3911 0.3744; 0.6366 0.3945 0.1236; 0.6786 0.1582 0.8244; 0.5727 0.1493 0.5796; 0.6790 0.1558 0.3253; 0.5697 0.1582 0.0763; 0.3598 0.8591 0.8760; 0.3875 0.8574 0.6260; 0.3555 0.8618 0.3754; 0.3899 0.8615 0.1272; 0.4352 0.5959 0.8307; 0.3246 0.5960 0.5757; 0.4356 0.5986 0.3326; 0.3247 0.5983 0.0796; 0.3566 0.3613 0.8759; 0.3882 0.3593 0.6263; 0.3575 0.3620 0.3759; 0.3881 0.3627 0.1254; 0.4288 0.0976 0.8310; 0.3210 0.0961 0.5818; 0.4325 0.0965 0.3315; 0.3185 0.0990 0.0819; 0.1174 0.8819 0.8698; 0.1384 0.8911 0.6216; 0.1075 0.8895 0.3767; 0.1453 0.8861 0.1291; 0.1850 0.6525 0.8263; 0.0776 0.6526 0.5742; 0.1831 0.6570 0.3255; 0.0735 0.6581 0.0750; 0.1125 0.3900 0.8769; 0.1365 0.3908 0.6255; 0.1093 0.3908 0.3774; 0.1397 0.3989 0.1253; 0.1746 0.1502 0.8347; 0.0715 0.1542 0.5789; 0.1808 0.1542 0.3278; 0.0748 0.1706 0.0822"}}, "notes_on_the_results": {"doubts": ["In every method the tetragonal cell has distorted with the cell's own period, and only 7% of the Hf and Zr that could have eight bonds keep them. That can halve its permittivity."]}, "run_times": ["one phase's search with PET-MAD, and its r²SCAN+rVV10 relaxations in our DFT code, 6 runs (96 atoms): 213 to 394 s each on 4 vCPUs (AMD EPYC).", "one phase's r²SCAN+rVV10 relaxations in our DFT code as a clamped film, with starts and steps from PET-MAD, 3 runs (96 atoms): 180 to 460 s each on 8 vCPUs (AMD EPYC, Intel Xeon).", "r²SCAN+rVV10 relaxations and responses to fields and strains, for 3 phases, in our DFT code (96 atoms): 3,762 s on 16 vCPUs (AMD EPYC).", "the phases relaxed again in r²SCAN, in our DFT code, with steps from PET-MAD (96 atoms): 260 s on 8 vCPUs (AMD EPYC).", "r²SCAN relaxations and responses to fields and strains, for 3 phases, in our DFT code (96 atoms): 3,797 s on 16 vCPUs (AMD EPYC 9755).", "the phases relaxed again in PBEsol, in our DFT code, with steps from PET-MAD (96 atoms): 227 s on 8 vCPUs (AMD EPYC).", "PBEsol relaxations and responses to fields and strains, for 3 phases, in our DFT code (96 atoms): 3,115 s on 16 vCPUs (AMD EPYC 9755).", "the phases relaxed again in LDA, in our DFT code, with steps from PET-MAD (96 atoms): 289 s on 8 vCPUs (Intel Xeon).", "LDA relaxations and responses to fields and strains, for 3 phases, in our DFT code (96 atoms): 1,710 s on 16 vCPUs (AMD EPYC).", "HSE06 single points in our DFT code, with a search for lower electronic states (96 atoms): 2,184 s on 16 vCPUs (Intel Xeon)."]}